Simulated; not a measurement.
{"film": "amorphous In–Ga–Zn oxide (In:Ga:Zn = 2:3:1)", "defect": "an oxygen vacancy", "method": "Plane-wave PAW DFT in VASP 6.6.1, with the potentials In_d, Ga_d_GW, Zn, O and H, at 450 eV, in a periodic amorphous cell of about 72 metal atoms, made self-consistent at the one k-point (¼, ¼, ¼). Each run begins with a rough one in PBEsol, which in a charged cell gives a BRMIX warning, as it starts from neutral atoms. Every run is a single point at a structure that r²SCAN relaxed in our DFT code, in a cell that a learned potential had quenched. A defect's structure is a minimum from a search about one site. It needn't be the lowest there, nor its charge the stable one. The cell has one defect for about 100 O, and a uniform background cancels any charge. Its O are matched to the perfect film's by the least movement, which also names any vacant site, and a distance from the defect is from the nearest of that site and its H. r²SCAN and LAK are meta-GGAs, and HSE06 is a screened hybrid. A quadrupole coupling, as NMR sees it, is C_Q = eQV_zz/h, where V_zz is the largest principal value in size of the electric field gradient at the nucleus, with the atoms at rest and no spin. η is that tensor's asymmetry, from 0 to 1, and near 1 the sign of C_Q means little. Q is 2.85783 for ²H, −25.58 for ¹⁷O, 772 for ¹¹⁵In, 107 for ⁷¹Ga and 122 for ⁶⁷Zn, in mb (Pyykkö, Mol. Phys. 116, 1328, 2018), the last good to 8%. The cores are frozen, so their polarisation is left out. The atoms described are any H, any hydroxyl's O, the nearest metal to any H on metal and, where electrons are trapped, the nearby metal or pair of metals whose spheres gain most s electrons in r²SCAN. Beside an H, those must also match the metals that hold the electrons in our DFT code. If that leaves no O or no metal, the most changed one is added, which is that within 4 Å whose 1s level the defect moves most, up or down. In, Ga and Zn count as bonded to O within 2.65, 2.35 and 2.5 Å, and to H within 2.45, 2.2 and 2.25, and H to O within 1.3.", "film's_making": "The film is modelled by 8 cubic, periodic and stoichiometric cells of 174 atoms, with no surface and no hydrogen of their own. A learned potential cooled each from a melt, at 10 K/ps from 1,900 to 700 K, at no pressure. r²SCAN relaxed the cells to zero pressure, though a cube keeps a shear stress of about 1 GPa, and aged them: it put a vacancy (neutral, and +2) or a proton at each O, or a hydride beside each metal atom, relaxed, undid that and relaxed again, and kept any form that was over 0.04 eV lower with no O–O or metal–metal bond. A wider search can still find lower ones. A sputtered or ALD film isn't made so, and its structure may differ.", "known_errors": "Against PySCF's r²SCAN with all electrons in 11 small molecules, the gradients at In, Ga and Zn were on average 10 to 12% too small with the usual potentials, and 2 to 4% with semicore ones, which free the next s and p shells. With either they were about 4% too small at O, and 3% too large at H. In four cells of amorphous InGaZnO₄, semicore potentials raised In's by 10%, Ga's by 9% and Zn's by 4%. No value here is corrected for that. In five defects' cells with the usual potentials, a cutoff of 600 eV or four k-points moved an element's in r²SCAN by under 1% on average. No larger cell was tried, and no second code has repeated a film.", "lab_check": "Against seven measured couplings of Zn, Ga and O in crystalline oxides and hydroxides, r²SCAN's median miss was 20%, which misses our bar of 15%, LAK's 20% and HSE06's 18%. r²SCAN's were 20 to 26% too small at three Ga, 43% at the one Zn, and up to 17% too large at three O. With semicore potentials, which we tried afterwards, its median miss was 18%. We found none at In or H, or in a film.", "series": "Quadrupole couplings: oxygen vacancies in amorphous In–Ga–Zn oxide (In:Ga:Zn = 2:3:1)", "cell": {"name": "cell 3, site 127", "atoms_with_no_defect": "In24 Ga36 Zn12 O102", "side_Å": 12.95, "film's_density_g/cm³": 5.81}, "charge": "+2", "metals_about_the_vacant_site_in_the_perfect_film": "InGa2Zn", "atoms_within_4_Å_of_the_defect_or_described_below,_by_their_numbers_in_this_cell,_xyz_in_Å": "the vacant site: 0.00 0.00 0.00; O 158: -1.86 -0.59 0.35; Zn 67: -0.72 -1.02 1.86; Ga 44: -1.71 -0.36 -1.45; Ga 37: -0.16 2.01 1.18; O 87: -0.15 -0.68 -2.39; In 4: 1.54 -1.39 -1.47; O 126: -0.32 0.79 2.51; O 92: -1.60 2.16 0.01; O 86: 0.27 -2.81 -0.52; O 75: 1.49 2.54 0.42; O 153: 2.51 0.51 -1.58; O 74: 0.84 -2.07 2.24; O 166: 0.37 2.23 -2.35; Ga 29: 1.94 2.28 -1.43; O 171: -2.17 1.15 -2.43; O 103: 2.77 -2.09 0.10; Ga 50: -1.28 2.79 -1.81; Ga 24: 1.38 -3.28 0.91; O 143: -2.86 -1.75 -1.80; O 119: -2.13 -2.19 2.56", "about_this_form": ["A wider search in r²SCAN has since found a lower form at this site and charge.", "The film doesn't go back once this defect is undone, so its changes include a lasting rearrangement."], "nuclei": [{"nucleus": "¹⁷O of atom 92", "is": "the most changed O within 4 Å", "neighbours_(and_how_many_O_each_metal_has)": "Ga at 1.87 Å (4 O), Ga at 1.93 Å (4 O), Ga at 1.94 Å (5 O)", "from_the_defect_Å": 2.69, "in_the_perfect_film": "Ga at 1.87 Å (5 O), Ga at 1.92 Å (5 O), Ga at 2.06 Å (5 O), Ga at 2.14 Å (5 O)", "moved_from_there_Å": 0.29, "in_the_perfect_film_in_r²SCAN": {"C_Q_MHz": 2.67, "η": 0.86}, "C_Q_MHz": {"r²SCAN": 5.42, "LAK": 5.24, "HSE06": 5.47}, "η": {"r²SCAN": 0.59, "LAK": 0.58, "HSE06": 0.59}}, {"nucleus": "⁷¹Ga of atom 37", "is": "the most changed metal within 4 Å", "neighbours": "O at 1.81, 1.84, 1.87 and 1.89 Å; nearest metal Ga at 2.92 Å", "from_the_defect_Å": 2.33, "in_the_perfect_film": "O at 1.85, 1.91, 1.92, 1.96 and 2.02 Å; nearest metal Zn at 2.90 Å", "moved_from_there_Å": 0.35, "in_the_perfect_film_in_r²SCAN": {"C_Q_MHz": -11.8, "η": 0.74}, "C_Q_MHz": {"r²SCAN": -15.7, "LAK": -15.7, "HSE06": -16.3}, "η": {"r²SCAN": 0.6, "LAK": 0.62, "HSE06": 0.6}}], "other_atoms_within_4_Å": {"columns": "the atom (and its neighbours), its distance from the defect in Å, C_Q in MHz in the perfect film in r²SCAN, the same here in r²SCAN, LAK and HSE06, and η here in r²SCAN", "rows": ["O 158 (InGaZn, was InGa2) 1.98 3.81 5.06 4.80 5.20 0.52", "Zn 67 (4 O) 2.24 21.8 25.0 25.4 25.4 0.39", "Ga 44 (4 O) 2.28 14.4 -16.7 -16.7 -17.4 0.10", "O 87 (In2Ga) 2.49 3.79 4.72 4.33 4.96 0.31", "In 4 (5 O, was 6 O) 2.54 224 259 255 274 0.65", "O 126 (Ga2Zn) 2.65 -4.42 5.17 4.81 5.34 0.86", "O 86 (In2Ga) 2.87 4.38 4.48 4.07 4.76 0.49", "O 75 (Ga3) 2.97 6.05 6.52 6.07 6.73 0.32", "O 153 (InGa2) 3.01 5.75 5.84 5.40 6.09 0.50", "O 74 (Ga2Zn) 3.16 4.87 5.54 5.16 5.73 0.36", "O 166 (InGa2) 3.26 4.95 5.16 4.74 5.40 0.68", "Ga 29 (4 O) 3.32 12.7 -15.3 -15.4 -16.1 0.95", "O 171 (InGa3) 3.46 3.25 3.48 3.30 3.59 0.79", "O 103 (InGaZn2) 3.47 -0.94 -1.84 -1.70 -1.95 0.29", "Ga 50 (5 O) 3.56 17.0 -8.0 -8.0 -8.4 0.30", "Ga 24 (5 O) 3.67 -11.5 12.6 12.6 13.1 0.57", "O 143 (InGa2, was In2Ga) 3.81 -2.14 -2.88 -2.69 -3.00 0.44", "O 119 (In2Zn2) 3.99 -1.91 0.91 0.80 1.06 0.56"]}, "run_times": ["r²SCAN ground state, with core levels and field gradients, in VASP, 2 runs (173 to 174 atoms): 784 to 834 s each on 16 vCPUs (AMD EPYC).", "LAK ground state, with core levels and field gradients, in VASP (173 atoms): 839 s on 16 vCPUs (AMD EPYC).", "HSE06 ground state, with core levels and field gradients, in VASP (173 atoms): 3,665 s on 16 vCPUs (AMD EPYC)."]}